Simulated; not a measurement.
{"fragment": "NH2NH", "formula": "H3N2", "covered_by": "CH2CHCHCH2*, 2 in the cell, or 1.8 a nm²", "face": "Mo(110)", "about": "Part of a network of reactions for the thermal atomic layer deposition of Mo on itself. The slab was cut from the crystal at rev-vdW-DF2's lattice (a = 3.149 Å), and is 6.7 Å thick, with its lowest 50% of atoms held. In rev-vdW-DF2's tests of this slab with Cl, CO and an adatom, a finer k-mesh than the energies' moved an energy of adsorption by up to 0.03 eV (1.5%), a wider cell (where the site was the same) by 0.02 eV (0.8%), and more held layers by 0.02 eV (0.9%), where the percentages are of those energies' mean size. ", "method": "Plane-wave PAW DFT in our DFT code. rev-vdW-DF2 made the structures and vibrations, from starts that learned potentials proposed, and r²SCAN+rVV10, optB88-vdW and RPBE are single points on those structures. optB88-vdW is close kin to rev-vdW-DF2, so their agreement shows little. RPBE has no dispersion, so it binds large fragments too weakly, to the slab and to each other. A star marks what is adsorbed. Energies are electronic, with no zero-point energy unless they say so. PET-MAD ran with D3 dispersion. The slab is Mo64, with its lowest 32 atoms held, in a cell of 1.12 nm² by 22.5 Å, with a dipole correction. Its k-mesh is 2×2 shifted for structures and 3×3 for energies, which are extrapolated from a Gaussian smearing of 0.2 eV. Each energy had a search for lower electronic states. rev-vdW-DF2's also tested for a magnet, and the other methods have spin only where it found one. In a bond or a structure the slab's atoms are marked (s) and the layer's (l), and z is from the slab's highest atom under the layer alone. Atoms count as bonded within 1.22 times the sum of their covalent radii plus 0.1 Å, and hollows of different stacking aren't told apart. Wavenumbers are with the slab held still, so by the reduced mass the stretch of a bond to one of its atoms is too low, by up to about half where that atom is much the lighter. The layer is held still too, so the stretch of a heavy atom's bond to one of its light atoms can be several times too low. The layer's copies are spectators, and whatever the equation names is added to them. Every structure has that same count, which stay whole on the slab but are arranged anew, and its energy is taken against the layer alone, as its own search arranged it, which needn't be the lowest way. What is added can squeeze the spectators into the rest of a small cell, which can cost more than on a wide face at this coverage. Only a metal atom that is added, bare or in a complex, may bond to spectators, and not if one of its ligands is their like. Any other bond to one counts as another species, and so as another step. Whether such a layer would form, or last at a process's temperature, isn't tested here.", "the_layer_alone_in_rev-vdW-DF2": {"copies_by_their_bonds": {"C to 2 Mo (×4); H to 1 Mo": 1, "C to 1 Mo; C to 2 Mo (×2); C to 3 Mo; H to 1 Mo (×2)": 1}}, "known_errors": ["Against 9 binding energies of H, O and small molecules on Ru, Rh and Ir, derived from measurements, the mean absolute error was 0.33 eV (29% of the mean size) in rev-vdW-DF2, 0.49 (43%) in r²SCAN+rVV10, 0.33 (29%) in optB88-vdW and 0.29 (25%) in RPBE. In rev-vdW-DF2, all of them were too strong. RPBE's error is mostly that of NH₃ and two alkanes, which it binds too weakly or not at all. In rev-vdW-DF2, 7 differences between them of over 0.2 eV (0.61 on average) were 25% off, and 100% had the right sign. So rev-vdW-DF2 missed our pass mark (0.2 eV and 25%, with differences under 50% off and 85% right in sign). Trends between faces are barely tested. No measured case had a halogen, a precursor or a large ligand, or was on Mo or a compound.", "That check is of clean faces. Among spectators only two values were checked, water's binding among O on Ru and CO's barrier to burning among O on Rh (with 0.44 of a layer, against the measured 0.5), and the mean absolute error was 0.18 eV (20% of the mean size) in rev-vdW-DF2, 0.33 (37%) in r²SCAN+rVV10, 0.18 (21%) in optB88-vdW and 0.27 (30%) in RPBE. These are too few for a pass.", "A lower arrangement may exist. A fragment that is no step's reactant has seldom had such a start.", "Of 161 random states and tops on covered faces, a search twice as long from another seed found one lower by over 0.1 eV for 29 (18%), by 1.12 eV at most, and only a higher one for 25. It found one for 1 of the 2 that had none.", "In 14 random cases with no spin in the narrower cells, VASP's r²SCAN+rVV10 gave the saddles' heights over their two ends within 0.008 eV of this program's on average (1.0% of their mean size), and 0.04 eV at worst."], "search": "The learned potential PET-MAD relaxed 72 starts, and then 32 changes to the lowest. Some were set aside, as it bonded to a spectator (1 start); a spectator broke up (1 start). Another learned potential relaxed the lowest again. DFT relaxed 5 of the proposed structures.", "reaction": "2 NH3(g) → NH2NH* + 1.5 H2(g)", "its_energy_eV": {"covered": {"rev-vdW-DF2": -0.04, "r²SCAN+rVV10": -0.04, "optB88-vdW": -0.06, "RPBE": 0.99, "range": "1.05 eV, 372% of their mean size (0.02 eV without RPBE)", "signs": "differ, but only by RPBE's"}, "clean": {"rev-vdW-DF2": -0.38, "r²SCAN+rVV10": -0.35, "optB88-vdW": -0.4, "RPBE": 0.56}}, "rise_from_the_clean_face_eV": {"rev-vdW-DF2": 0.34, "r²SCAN+rVV10": 0.31, "optB88-vdW": 0.34, "RPBE": 0.43, "range": "0.12 eV, 34% of their mean size (0.03 eV without RPBE)", "signs": "agree"}, "in_rev-vdW-DF2": {"bonded": "N to 2 Mo; N to 1 Mo", "bonded_on_the_clean_face": "N to 2 Mo; N to 1 Mo", "bonds_to_the_slab_Å": {"N1–Mo(s)": [2.14, 2.24], "N3–Mo(s)": [2.29]}, "own_bonds_Å": {"N1–H2": 1.03, "N1–N3": 1.46, "N3–H4": 1.03, "N3–H5": 1.03}, "bader_charge_e": -0.51, "bader_charges_e": {"N1": -0.83, "H2": 0.34, "N3": -0.73, "H4": 0.36, "H5": 0.35}, "work_function_eV": {"the_layer_alone": 3.87, "with_it": 3.31}, "wavenumbers_cm-1": "195 202 344 371 459 542 664 850 1025 1178 1288 1560 3255 3284 3337", "to_the_nearest_spectators_Å": ["H5–H(l) 2.04", "H5–H(l) 2.77"], "structure_Å": "N1 0.00 0.00 1.62; H2 -0.04 0.62 2.44; N3 -0.16 -1.39 2.03; H4 -1.02 -1.51 2.58; H5 0.64 -1.72 2.59; Mo(s) -1.20 0.39 -0.11; Mo(s) 1.51 0.31 0.00; Mo(s) -0.30 -2.23 -0.09; H(l) 2.58 -1.69 1.95; H(l) 0.72 -4.47 2.84"}, "run_times": ["a search for a fragment's layers with the learned potential PET-MAD (114 atoms): 840 s on 16 vCPUs (AMD EPYC).", "anneals by molecular dynamics, and relaxations with a learned potential, and not DFT (84 atoms): 120 s on one shared H100.", "relaxations with a learned potential, and not DFT, 2 runs (84 to 89 atoms): 1 to 2 s each on one shared H100.", "rev-vdW-DF2 relaxation of a slab in our DFT code, 9 runs (84 to 89 atoms): 75 to 172 s each on 16 vCPUs (AMD EPYC).", "rev-vdW-DF2 single point on a slab in our DFT code, with a search for lower electronic states, 4 runs (84 to 89 atoms): 33 to 390 s each on 16 vCPUs (AMD EPYC).", "a search for a fragment's poses with the learned potential PET-MAD (69 atoms): 88 s on 16 vCPUs (AMD EPYC).", "a search for a fragment's poses among spectators with the learned potential PET-MAD (89 atoms): 319 s on 16 vCPUs (Intel Xeon).", "r²SCAN+rVV10 single point on a slab in our DFT code, with a search for lower electronic states, 2 runs (84 to 89 atoms): 197 to 206 s each on 16 vCPUs (AMD EPYC, Intel Xeon).", "optB88-vdW single point on a slab in our DFT code, with a search for lower electronic states, 2 runs (84 to 89 atoms): 70 to 127 s each on 16 vCPUs (AMD EPYC, Intel Xeon).", "RPBE single point on a slab in our DFT code, with a search for lower electronic states, 2 runs (84 to 89 atoms): 57 to 66 s each on 16 vCPUs (AMD EPYC, Intel Xeon).", "rev-vdW-DF2 force constants of an adsorbate by finite differences in our DFT code (89 atoms): 588 s on 16 vCPUs (AMD EPYC)."]}